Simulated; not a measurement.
{"material": "amorphous Si₅₉Al₃₃Li₈ oxide", "nominal_atomic_percent": {"Al": 12.15, "Li": 2.95, "O": 63.17, "Si": 21.73}, "how_its_cells_were_made": "The learned potential PET-MAD-S 1.6 cooled 6 melts of about 101 atoms (starting temperature 4200 to 4500 K) at 120 K/ps, with its pressure corrected to DFT's, to 45% of their starting temperature, and then to 300 K in a few ps. VASP, in r²SCAN+rVV10 without spin, then relaxed each glass's atoms and volume at 0 K. Springs kept the hot anions from pairing. So fast a quench leaves more disorder than a real glass has, and the composition may really crystallise or unmix.", "cell": "Number 5 of 6. One cell's values scatter about the glass's.", "atoms_in_the_cell": {"Al": 11, "Li": 3, "O": 62, "Si": 22}, "structure": {"method": "A learned potential's quench, last relaxed in r²SCAN+rVV10 by our DFT code.", "cubic_cell_side_angstrom": 10.991, "positions_angstrom": {"Al": [[3.38, 6.09, 4.3], [4.79, 5.39, 2.27], [9.58, 6.88, 9.46], [6.29, 7.08, 8.78], [2.91, 7.51, 6.61], [7.95, 9.29, 8.76], [5.82, 3.83, 10.91], [0.55, 6.21, 5.67], [6.19, 6.63, 5.43], [3.17, 4.44, 7.39], [4.22, 0.64, 5.44]], "Li": [[8.16, 3.86, 9.17], [0.62, 7.48, 3.4], [4.98, 0.57, 2.7]], "O": [[2.64, 0.76, 6.04], [2.02, 2.69, 4.32], [3.72, 8.98, 0.78], [0.27, 9.88, 0.1], [4.76, 10.43, 4.21], [3.66, 8.15, 5.14], [7.28, 3.83, 6.97], [6.28, 4.4, 1.84], [2.08, 3.21, 6.93], [8.19, 0.7, 0.55], [6.01, 6.1, 7.19], [3.64, 4.42, 3.29], [4.44, 10.33, 9.44], [2.59, 6.76, 10.92], [4.99, 7.0, 9.87], [4.58, 2.08, 4.53], [1.65, 6.25, 4.32], [0.21, 5.1, 6.97], [5.24, 6.02, 4.11], [6.09, 8.72, 8.18], [3.07, 0.44, 0.31], [1.81, 2.66, 0.33], [1.18, 7.74, 6.51], [3.26, 5.82, 6.24], [4.73, 3.67, 7.19], [8.83, 0.92, 6.18], [0.23, 1.69, 5.87], [5.54, 10.88, 0.89], [7.15, 9.65, 10.3], [9.29, 3.42, 5.34], [4.58, 2.58, 10.83], [8.04, 9.6, 7.02], [0.94, 9.69, 8.49], [3.5, 8.36, 7.94], [6.24, 8.33, 5.32], [3.61, 2.05, 2.2], [10.25, 7.41, 0.01], [8.05, 7.62, 3.41], [9.56, 5.16, 9.08], [4.51, 5.09, 0.45], [10.08, 2.58, 0.18], [8.34, 2.67, 2.19], [10.19, 6.68, 4.63], [8.65, 5.14, 2.93], [7.83, 5.76, 5.28], [10.25, 7.69, 8.08], [9.77, 2.93, 7.78], [7.51, 9.72, 2.04], [3.25, 5.15, 8.97], [9.46, 10.2, 9.17], [6.96, 3.58, 4.24], [7.48, 3.11, 10.77], [0.67, 3.69, 9.31], [0.48, 1.03, 9.62], [4.76, 10.23, 6.62], [6.25, 4.64, 9.27], [3.63, 6.84, 2.39], [10.53, 9.72, 6.24], [10.03, 8.87, 2.29], [7.94, 7.43, 9.19], [8.73, 9.99, 4.38], [1.32, 8.08, 1.71]], "Si": [[9.79, 2.19, 6.33], [0.18, 8.77, 7.39], [10.63, 4.29, 8.23], [9.01, 10.28, 5.98], [8.79, 6.34, 4.0], [3.46, 2.84, 3.62], [8.6, 9.12, 3.04], [2.84, 7.69, 1.22], [4.92, 9.18, 5.22], [8.56, 2.26, 0.62], [4.66, 9.42, 8.14], [5.96, 4.49, 7.7], [3.28, 2.02, 0.59], [7.56, 3.94, 2.76], [10.91, 8.54, 0.92], [4.21, 10.34, 0.05], [7.14, 10.47, 0.64], [3.81, 5.97, 10.2], [0.51, 2.46, 10.36], [10.97, 10.47, 9.59], [7.84, 4.06, 5.49], [1.78, 2.1, 5.84]]}}, "density": {"method": "The volume that VASP's r²SCAN+rVV10 gave after the learned potential's quench.", "known_error": "It was 4% from the measured density (root mean square) in 45 oxide glasses and dense films.", "g_per_cm3": 2.41}, "thermal_conductivity": {"method": "Calculated by the harmonic theory of Allen and Feldman, in r²SCAN+rVV10 without spin, by our plane-wave PAW DFT code. That relaxed the cell's atoms again at its volume, to 0.003 eV/Å, and found its force constants by perturbation theory, at 500 eV and Γ. They were interpolated to 4×4×4 wavevectors, with the long-ranged forces of the Born charges. A mode's diffusivity sums its couplings to the others by the heat flux, and we gave that sum's delta function a Gaussian's standard deviation of 1.5 meV, which is four spacings of the lower half of the modes. The modes have Bose–Einstein statistics, and the structure is frozen at every temperature. Anharmonicity, the long free paths of sound waves, any electrons' heat and a film's interfaces are left out.", "known_error": "It usually reads low, and it failed its check on films. For about 55 bulk oxide glasses at room temperature, it gave a median 0.8 of the measured value, and 0.65 to 1.1 for eight in ten. About a quarter of those were measured as diffusivities, which we multiplied by our own heat capacities. For 19 oxide and nitride films the median was 0.8 too, but that range was 0.5 to 1.6, and it predicted the changes between one laboratory's films no better than assuming none. In–Zn and In–Ga–Zn oxides read 0.45 to 0.75, and no oxide of Hf or Zr could be checked. Other temperatures are nearly unchecked, and the cold values can be much lower still, as Si₃N₄'s was at 100 K.", "at_300_k_w_per_m_k": 1.05, "along_x_y_and_z_at_300_k_w_per_m_k": [1.05, 0.98, 1.12], "by_temperature_w_per_m_k": {"100 K": 0.481, "150 K": 0.7, "200 K": 0.855, "250 K": 0.967, "300 K": 1.05, "400 K": 1.16, "500 K": 1.23, "600 K": 1.27}}, "dielectric_response": {"method": "Perturbation theory in r²SCAN+rVV10 by our DFT code, on a shifted 2×2×2 mesh, with the ions' part from the harmonic modes at Γ. One soft mode can dominate that part in a cell.", "known_error": "These weren't themselves checked against measurements. In 356 oxide cells both constants were a median 2% above those of a method in VASP, whose static constant erred by about 25% against measured oxides. That one was 1.6 to 1.8 times too high for five of nine films with much La or Zr, and only 0.4 to 0.6 of the four highest measured constants, those of Nb₂O₅, SrTa₂O₆, LaLuO₃ and a bismuth borate.", "electronic_dielectric_constant": 2.3, "static_dielectric_constant": 5.1, "mean_born_charges_e": {"Al": 2.7, "Li": 1.06, "O": -1.66, "Si": 3.17}}, "run_times": ["r²SCAN+rVV10 relaxation, perturbation theory with a field and Allen–Feldman sums in our DFT code (98 atoms): 359 s on 16 vCPUs (AMD EPYC)."]}